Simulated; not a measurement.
{"formula": "MgSe", "space_group": "R-3m", "property": "effective masses", "method": {"name": "r²SCAN+rVV10 without spin–orbit coupling or phonons, as the bare bands' conductivity masses, averaged over each edge's carriers at 300 K", "program": "The DFT code and BoltzTraP2 26.3.1", "known_error": "In our tests against HSE06 with spin–orbit coupling, r²SCAN's mean masses were 8% off for the electrons of 12 semiconductors and 13% off for the holes of nine, which were mostly too light."}, "notes": ["A carrier's mass is the harmonic mean over directions.", "The distance to the next band is the least at one k-point, among the states within 0.1 eV of the edge.", "Coordinates of k are in the reciprocal axes of the conventional cell.", "The remaining notes are on the crystal's structure and ground state.", "The gap in r²SCAN+rVV10 is typically 20 to 30% too narrow, by our tests."], "values": {"electron_mass_mₑ": 0.26, "electron_masses_by_direction_mₑ": {"in the ab plane": 0.24, "along c": 0.32}, "electron_density_of_states_mass_mₑ": 0.26, "effective_density_of_conduction_states_at_300_K_per_cm3": 3.4e+18, "conduction_bottom_at": "Γ", "distance_to_the_next_conduction_band_eV": 1.34, "hole_mass_mₑ": 1.0, "hole_masses_by_direction_mₑ": {"in the ab plane": 3.6, "along c": 0.41}, "hole_density_of_states_mass_mₑ": 4.7, "effective_density_of_valence_states_at_300_K_per_cm3": 2.6e+20, "valence_top_at": "near k = (0.11, 0.11, 0)", "distance_to_the_next_valence_band_eV": 0.63}, "structure": {"cell": {"a": 4.323, "c": 21.579}, "sites": [["Mg", "6c", 0, 0, 0.2168], ["Se", "6c", 0, 0, 0.0923]], "relaxed_in": "r²SCAN+rVV10", "starting_structure": "a calculated one from the Alexandria database"}, "ground_state": {"method": "r²SCAN+rVV10", "program": "dft", "energy_above_hull_meV_per_atom": 146, "magnetic_order": "none"}, "notes_on_the_results": {"notes": ["The remaining notes are on the crystal's structure and ground state.", "The crystal's relaxation began in space group P-3m1 with 12 atoms in the primitive cell, and ended within 0.03 Å of the higher symmetry of space group R-3m.", "The crystal lies 146 meV per atom above another structure of this formula, a measured one (COD 9008673) in space group Fm-3m."]}, "run_times": {"this_property": ["r²SCAN+rVV10 single point with band energies, 6 runs (4 atoms, 108 k-points): from 4 s (bands at 58 k-points) to 9 s (bands at 320 k-points) on 4 vCPUs (AMD EPYC), summing to 37 s.", "BoltzTraP2, band interpolation and Boltzmann transport (4 atoms, 2 bands, 733 irreducible k-points): 33 s on 4 vCPUs (AMD EPYC).", "Together these used 4.7 vCPU-minutes."]}}